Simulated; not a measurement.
{"formula": "La2Ga2BrCl", "space_group": "P3m1", "property": "band gap", "method": {"name": "HSE06, without phonons or spin–orbit coupling, but for the values that name the coupling", "program": "dft", "known_error": "In our tests on 27 semiconductors to which it gave under 1 eV, HSE06 missed the measured gap by 0.2 eV on average."}, "notes": ["HSE06's band edges were sought on its k-mesh, at points where the ground state's bands lie at or near their edges, and where its own levels pointed to a narrower gap. So a place that symmetry doesn't fix is usually taken from those bands, and is only rough.", "The change that spin–orbit coupling makes to the gap is from HSE06 made self-consistent with it.", "Coordinates of k are in the reciprocal axes of the conventional cell."], "caution": "The crystal's structure or ground state is in some doubt; see the notes after the results.", "values": {"band_gap_eV": 0.06, "gap_type": "indirect", "valence_top_at": "A", "conduction_bottom_at": "M", "least_direct_gap_eV": 1.11, "least_direct_gap_at": "near k = (0.4, 0, 0.2)", "band_gap_with_spin_orbit_eV": 0.06, "least_direct_gap_with_spin_orbit_eV": 1.1}, "structure": {"cell": {"a": 4.268, "c": 10.7}, "sites": [["La", "1a", 0, 0, 0], ["La", "1a", 0, 0, 0.406], ["Ga", "1b", "1/3", "2/3", 0.1734], ["Ga", "1c", "2/3", "1/3", 0.2347], ["Br", "1b", "1/3", "2/3", 0.5801], ["Cl", "1c", "2/3", "1/3", 0.8498]], "relaxed_in": "r²SCAN+rVV10", "starting_structure": "a calculated one from the Open Quantum Materials Database"}, "ground_state": {"method": "r²SCAN+rVV10", "program": "dft", "energy_above_hull_meV_per_atom": 11, "band_gap_eV": 0.0, "magnetic_order": "none"}, "notes_on_the_results": {"notes": ["The remaining notes are on the crystal's structure and ground state.", "The crystal's relaxation moved far from the starting structure.", "The ground state's bands, in r²SCAN+rVV10, touch or overlap only slightly, and that functional can close a real gap."]}, "run_times": {"this_property": ["HSE06 single point with band energies (6 atoms, 144 k-points, bands at 3 k-points): 62 s on 16 vCPUs (Intel Xeon).", "r²SCAN+SOC single point with band energies (6 atoms, 192 k-points, with a search for the band edges over many further k-points): 7 s on 16 vCPUs (AMD EPYC).", "HSE06+SOC single point with band energies (6 atoms, 144 k-points, bands at 2 k-points): 7.2 min on 16 vCPUs (Intel Xeon).", "r²SCAN single point, 3 runs (6 atoms): from 6 s (81 k-points) to 15 s (576 k-points) on 4 vCPUs (Intel Xeon), summing to 29 s.", "r²SCAN single point with band energies, 2 runs (6 atoms, 243 k-points): 14 s (bands at 8 k-points) and 18 s (bands at 139 k-points) on 4 vCPUs (Intel Xeon).", "r²SCAN single point with band energies (6 atoms, 243 k-points, bands at 450 k-points): 14 s on 16 vCPUs (Intel Xeon).", "Together these used 2.4 vCPU-hours."]}}